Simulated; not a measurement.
{"formula": "K2BaSbH", "space_group": "P4/mmm", "property": "refractive index and optical absorption", "method": {"name": "r²SCAN+rVV10 by independent particles, moved to HSE06's gap, without excitons, local fields, phonons or spin–orbit coupling", "program": "dft", "known_error": "In our tests on 54 crystals with direct gaps over 1.2 eV, it missed the refractive index measured below the gap by 3% on average, while Abbe numbers were about a quarter too high, and absorption near the edge was often only half the measured."}, "notes": ["If p, d or f levels of Sb form a band edge, spin–orbit coupling mixes them, which can shrink the spread between polarisations.", "The onsets share the error of HSE06's gap. In our tests on 150 semiconductors to which it gave 1 to 4 eV, HSE06 missed the measured gap by 0.3 eV on average, and was up to about 1 eV too narrow in ionic ones.", "The remaining notes are on the crystal's structure and ground state.", "Without spin–orbit coupling, a narrow gap in r²SCAN+rVV10 of a compound of Sb, Te, Hg or Tl can be too wide as well as too narrow.", "With spin–orbit coupling a gap in r²SCAN+rVV10 is usually too narrow, so it needn't be nearer the real one than the gap without."], "caution": "Some of these results are doubtful; see the notes after them.", "values": {"refractive_index_at_long_wavelengths": 2.6, "electronic_permittivity": 6.77, "refractive_index_at_589_nm": 2.94, "refractive_index_at_589_nm_by_polarisation": {"across c": 3.05, "along c": 2.73}, "birefringence_at_long_wavelengths": 0.35, "birefringence_at_589_nm": 0.323, "abbe_number": null, "onset_of_direct_absorption_at_1_per_μm_eV": 1.25, "onset_above_band_gap_eV": 0.12, "onset_of_direct_absorption_at_10_per_μm_eV": 1.92, "direct_absorption_at_589_nm_per_μm": 13, "efficiency_of_an_ideal_solar_cell_0.5_μm_thick_by_direct_absorption_percent": 28.5}, "structure": {"cell": {"a": 5.197, "c": 5.674}, "sites": [["K", "2e", 0, 0.5, 0.5], ["Ba", "1a", 0, 0, 0], ["Sb", "1c", 0.5, 0.5, 0], ["H", "1b", 0, 0, 0.5]], "relaxed_in": "r²SCAN+rVV10", "starting_structure": "a calculated one from the Alexandria database"}, "ground_state": {"method": "r²SCAN+rVV10", "program": "dft", "energy_above_hull_meV_per_atom": 12, "magnetic_order": "none"}, "notes_on_the_results": {"notes": ["Every transition is moved up by 0.23 eV, which makes the least direct gap 1.22 eV, as in HSE06. The band gap in HSE06 is 1.12 eV, and without phonons nothing is absorbed between the two.", "The transition across r²SCAN+rVV10's least direct gap, at Γ, is allowed: its Kane energy 2|p|²/m is 2.99 eV, as a mean over polarisations (4.5 across c and 0.00 along c). That is summed over the 2 transitions within about 0.03 eV of the lowest.", "Some polarisation reaches 1 per μm at 1.24 eV, and at 1.78 eV all of them do, a spread of 0.54 eV. By axis, it is first reached at 1.24 eV across c and 1.78 eV along c.", "Up to 8 eV, the mean ε₂, smoothed by 0.1 eV, has a peak of 9.4 at 3.7 eV.", "Light of 589 nm lies above the direct gap, so the index there is the real part of a complex one, which we haven't tested and which can change fast with the wavelength. The mean index doesn't rise from 656 nm to 486, where it is 3.07 and 2.95, so it has no Abbe number.", "Sunlight (AM1.5G) offers 43.6 mA/cm² above the band gap of 1.12 eV, of which a film 500 nm thick on a mirror, with no reflection at its front, absorbs 37.4 by direct transitions. With only the radiative loss of a perfect absorber with that gap, a film's efficiency would be 28.5%.", "Spin–orbit coupling, which is left out, narrows the least direct gap by 0.21 eV, and may move the onsets by as much."]}, "run_times": {"this_property": ["HSE06 single point with band energies (5 atoms, 108 k-points, bands at 6 k-points): 22 s on 16 vCPUs (Intel Xeon).", "r²SCAN+rVV10 single point with independent-particle optics (5 atoms, 200 k-points, 100-point k-mesh for the optics, 55 bands, k·p interpolation between the k-points): 28 s on 4 vCPUs (Intel Xeon).", "r²SCAN+rVV10 single point with independent-particle optics (5 atoms, 200 k-points, 1 k-point for the optics, 14 empty bands): 15 s on 4 vCPUs (Intel Xeon).", "Together these used 8.7 vCPU-minutes."]}}